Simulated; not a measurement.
{"formula": "VFeRuSi", "space_group": "F-43m", "property": "magnetocrystalline anisotropy and orbital moments", "method": {"name": "r²SCAN with spin–orbit coupling, in the projected form, by second variation, summed by tetrahedra", "program": "dft", "known_error": "On 20 ferromagnetic metals in our tests, given their measured structures and orders, it had the measured easy direction for 16 and the anisotropy constant within a factor of two for 10, but another order can reverse its sign. r²SCAN has no unique form for spins that can tilt. On 60 random magnets with small cells, in the DFT code but with smearing, older PAW data and coarser k-meshes, the spin–orbit part in its multicollinear form, which we trust less, differed from the projected form's by a median of 21%, and had the other sign for 6. In the projected form, second variation came within 10% of self-consistent runs for 56 of the 58 of those that had both."}, "notes": ["The anisotropy is for 0 K, and includes the dipolar energy. We haven't tested the orbital moments against measurements.", "The remaining notes are on the crystal's structure and ground state.", "r²SCAN puts the magnetic metals Cr, Fe and Co too low in energy beside many of their compounds, so one that has been made can seem unstable, most of all where that element is among its competing phases.", "r²SCAN can give a metal moments that are too large, or that the real one lacks, and can choose the wrong order."], "caution": "The crystal's structure or ground state is in some doubt; see the notes after the results.", "structure": {"cell": {"a": 5.797}, "sites": [["V", "4a", 0, 0, 0], ["Fe", "4c", 0.25, 0.25, 0.25], ["Ru", "4d", 0.75, 0.75, 0.75], ["Si", "4b", 0.5, 0.5, 0.5]], "relaxed_in": "r²SCAN", "starting_structure": "a calculated one from the Open Quantum Materials Database"}, "values": {"anisotropy_constant_MJ_per_m3": -0.46, "anisotropy_energy_meV_per_magnetic_atom": -0.14, "easy_plane_at_right_angles_to": "c", "direction_is_clear_of_the_k_point_error": true, "orbital_moments_μB": {"spins along c": {"Fe": 0.028, "Ru": 0.003}, "spins along a": {"Fe": 0.028, "Ru": 0.002}}}, "ground_state": {"method": "r²SCAN", "program": "dft", "energy_above_hull_meV_per_atom": 38, "magnetic_order": "antiferromagnetic"}, "notes_on_the_results": {"notes": ["In the calculated order, spins are opposed in 2/3 of the Fe–Fe pairs at 4.10 Å and in none at 5.80 Å. The real crystal's pattern can be another.", "Spin–orbit coupling is added to the collinear state by second variation. In r²SCAN the spin moments within atomic spheres are Fe ±1.91, Ru ±0.05 μB.", "The spins lie in the plane at right angles to c. Along c they cost 0.140 meV per magnetic atom more, so K = −0.46 MJ/m³, to within about 0.04 from the k-points and how they are summed. The order has less symmetry than the crystal, and this is for the domain whose spins are reversed by the shortest step along [011] and kept by that along [110].", "In meV per magnetic atom, the energy along a less that along c is made of −0.114 from spin–orbit coupling in second variation with smearing, −0.014 from removing the smearing and −0.011 from the dipolar fields between the atoms (without a sample's shape). Half the change in each element's spin–orbit energy is V −0.008, Fe −0.098, Ru −0.005, Si +0.000. That splits what two elements cause together equally between them, and would add up to the first part if second order were exact.", "Orbital moments are means over a site's atoms, projected on orthogonalised (Löwdin) atomic orbitals, in second variation, and positive where parallel to the atom's spin.", "The dipolar part is summed over the spin density of the run without spin–orbit coupling. It leaves out each atom's field on itself, taking an atom to be all the points that lie nearest to it. With touching spheres as the atoms, it would be −0.012 meV per magnetic atom, in place of −0.011.", "In its projected form, r²SCAN sees the spin density only along the direction that is being tested, so a tilt of the spins away from that direction has no exchange field.", "The finest k-mesh has 4,536 points. The directions' energies are summed on it by tetrahedra, which have no smearing but converge more slowly with the k-mesh. The density, the spin and orbital moments and the elements' shares have a Gaussian smearing of 0.1 eV. The PAW data and the cutoff, of 561 eV, are the defaults of the DFT code.", "The remaining notes are on the crystal's structure and ground state.", "In its magnetic order, a distortion strains the crystal by up to 1.9%, which is averaged out in the structure that is given."]}, "run_times": {"this_property": ["r²SCAN single point (8 atoms, 567 k-points, spin-polarised): 25 s on 4 vCPUs (Intel Xeon).", "NumPy and SciPy, dipolar sum over the spin density: 3 s on 4 vCPUs (Intel Xeon).", "r²SCAN single point with force-theorem magnetic anisotropy, continued from the converged state (8 atoms, 567 k-points, 4,536-point k-mesh for the non-self-consistent bands, spin-polarised): 3.9 min on 4 vCPUs (Intel Xeon).", "Together these used 17 vCPU-minutes."]}}